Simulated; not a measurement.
{"formula": "Sc7Pt2Te2", "space_group": "Imm2", "property": "magnetic ground state among collinear orders", "method": {"name": "r²SCAN", "program": "dft", "known_error": "On metals with no moment on V to Ni or in an f shell in our tests, it told rightly whether a magnet has a net moment or is an antiferromagnet in 4 of 7, gave moments to 7 of 18 that have no magnetic order, and made weak magnets' moments several times too large. Its competing phases and elements may have used any of our builds. Put on one zero, their energies agreed within 0.13 meV per atom in nine of ten, but about one magnetic run in fifty ended in another state."}, "notes": ["The moments are spins alone, and a site's is that within a sphere whose radius is about 0.4 of its atom's shortest bond.", "A label such as Sc1 counts that element's sites, in the structure's order.", "The values with spin–orbit coupling rest on a further run, with no atom moved and the spins started along c. All the others leave it out.", "The polarisation is averaged over about 0.1 eV."], "caution": "Some of these results are doubtful; see the notes after them.", "values": {"magnetic_order": "ferromagnetic", "kind_of_order_is_decided_in_this_method": false, "net_moment_μB_per_formula_unit": 0.72, "magnetisation_T": 0.034, "site_moments_μB": {"Sc1": 0.12, "Sc2": 0.06, "Sc3": 0.06}, "spin_polarisation_at_fermi_level_percent": 7, "with_spin_orbit": {"net_spin_moment_μB_per_formula_unit": 0.56}, "without_it_on_the_same_k_points": {"net_spin_moment_μB_per_formula_unit": 0.48}, "list_of_orders": [{"order": "parallel spins", "energy_meV_per_magnetic_atom": 0}, {"order": "no moments", "energy_meV_per_magnetic_atom": 8.4}]}, "structure": {"cell": {"a": 3.786, "b": 14.483, "c": 9.014}, "sites": [["Sc", "2a", 0, 0, 0], ["Sc", "4d", 0, 0.1306, 0.4139], ["Sc", "4d", 0, 0.3144, 0.6281], ["Sc", "4d", 0, 0.3568, 0.2691], ["Pt", "4d", 0, 0.2363, 0.9332], ["Te", "2a", 0, 0, 0.6623], ["Te", "2b", 0, 0.5, 0.7603]], "relaxed_in": "r²SCAN", "starting_structure": "a calculated one, made by putting other elements into a structure from the Materials Project or the Crystallography Open Database and relaxing it with the learned potential PET-OMat"}, "ground_state": {"method": "r²SCAN", "program": "dft", "energy_above_hull_meV_per_atom": 3}, "notes_on_the_results": {"notes": ["By their coarse meshes of k-points, the list's energies can be several meV off.", "The magnetic order is undecided, since a rougher run with opposed spins, which are slight within the atomic spheres, ended near or below parallel spins and wasn't followed up. The values are for the lowest of the other states. DFT often gives a metal weak moments that the real one lacks, so this one's may not be real.", "No state is clearly lower than this one, of those found from seven collinear starts. The list's distances and energies, per magnetic atom, are from rougher runs with fewer k-points, on the structure relaxed from parallel spins. With the full k-points, and relaxed only where that promised a gain, the best other state lies 6.9 meV per magnetic atom higher. Most of the moment lies outside the spheres of the atoms that count as magnetic, so these energies aren't couplings between those atoms' spins. One rougher run, whose opposed spins are slight within the atomic spheres, ended 2.0 meV per magnetic atom above parallel spins, and isn't counted among the other states. So parallel spins may lead by less or not at all. The atoms that count as magnetic here are 1/7 of the Sc.", "Its states at the Fermi level have no value with spin–orbit coupling, since the ground state and the further runs with it and without it don't all have the same net moment, which may or may not be the coupling's doing."]}}